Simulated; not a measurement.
{"formula": "Bi4V2O11", "space_group": "Cm", "property": "surface energy and band edges", "of": {"face": "(1 3 0)", "terminations": ["half a plane of O, with 2 O at 1.40 Å beneath it as cut", "O, with half a plane of O at 0.83 Å and BiO at 1.30 Å beneath it as cut"]}, "method": {"name": "r²SCAN on a slab", "program": "dft"}, "notes": ["The cut isn't flat, but goes round some atoms.", "The cut breaks 7.8 Bi–O (2.26 to 2.46 Å) bonds per nm², besides 7.8 Bi–O (2.74 to 2.98 Å) contacts, for the two new faces together.", "The slab's two sides differ, so its energy and stress are their means, and any pair of numbers is in the order of the terminations.", "The slab is bare and stoichiometric. A learned potential (PET-OMat) chose its cut.", "The values leave out spin–orbit coupling.", "The remaining notes are on the crystal's structure and ground state.", "With spin–orbit coupling a gap in r²SCAN is usually too narrow, so it needn't be nearer the real one than the gap without."], "caution": "Some of these results are doubtful; see the notes after them.", "values": {"mean_surface_energy_J_per_m2": null, "ionisation_energy_eV": null, "electron_affinity_eV": null}, "structure": {"cell": {"a": 5.68, "b": 15.153, "c": 5.63, "beta": 92.21}, "sites": [["Bi", "4b", 0, 0.1612, 0], ["Bi", "4b", 0.0706, 0.3238, 0.4774], ["V", "2a", 0.0725, 0, 0.5125], ["V", "2a", 0.502, 0, 0.9422], ["O", "2a", 0.2795, 0, 0.119], ["O", "2a", 0.3731, 0, 0.6435], ["O", "2a", 0.9185, 0, 0.7546], ["O", "4b", 0.132, 0.3988, -0.0022], ["O", "4b", 0.3007, 0.2471, 0.2246], ["O", "4b", 0.3202, 0.2501, 0.7071], ["O", "4b", 0.4914, 0.4023, 0.3817]], "relaxed_in": "r²SCAN", "starting_structure": "a calculated one from the Alexandria database", "slab": {"atoms": 85, "thickness_A": 18.9, "surface_cell": {"a": 5.63, "b": 11.4, "gamma": 91.7}}}, "ground_state": {"method": "r²SCAN", "program": "dft", "energy_above_hull_meV_per_atom": 17, "magnetic_order": "none"}, "notes_on_the_results": {"notes": ["As cut, the slab has an electric field inside, from a polar cut or from charge that passes between its sides, and it wasn't relaxed. Another termination of this face needn't have one. Such a field tilts a slab's levels, and makes its energy depend on its thickness. So its figures are unreliable, and none is given as a value.", "The remaining notes are on the crystal's structure and ground state.", "The crystal's relaxation moved far from the starting structure.", "Such an estimate is often off by about 10 meV per atom. The estimate rests on a structure that a learned potential relaxed, and DFT didn't.", "Another structure of this formula, one from the Materials Project in space group P2_1/c, lies 11 meV per atom below the crystal.", "Without spin–orbit coupling, a wide gap in r²SCAN of an oxide of Bi is typically within about 10% of the measured edge of absorption."], "on_the_method": {"known_error": "None applies, since it gives no value."}}, "run_times": {"this_property": ["The learned potential PET-OMat, first guess at the structure, which DFT may not use (17 atoms): 9 s on 4 vCPUs (AMD EPYC).", "The learned potential PET-OMat, screening and relaxations of candidate slabs, 6 runs (at most 128 atoms): from 1.7 min (1 face) to 15 min (13 faces) on 16 vCPUs (AMD EPYC), summing to 43 min.", "r²SCAN single point, 26 runs: from 15 s (34 atoms, 40 k-points) to 17 min (170 atoms, 28 k-points, cell with vacuum) on 16 vCPUs (AMD EPYC), summing to 77 min.", "r²SCAN single point, 5 runs (17 atoms): from 19 s (56 k-points) to 26 s (72 k-points) on 4 vCPUs (AMD EPYC), summing to 1.9 min.", "r²SCAN relaxation in a fixed cell, 2 runs (2 k-points, cell with vacuum): 64 s (102 atoms, 8 steps) and 2.3 min (170 atoms, 10 steps) on 16 vCPUs (AMD EPYC).", "r²SCAN single point with band energies (170 atoms, 6 k-points, bands at 17 k-points, cell with vacuum): 6.6 min on 16 vCPUs (AMD EPYC).", "r²SCAN single point with band energies, 2 runs (17 atoms, bands at 1 k-point): 11 s (32 k-points) and 12 s (36 k-points) on 4 vCPUs (AMD EPYC).", "HSE06 single point with band energies (17 atoms, 36 k-points, bands at 4 k-points): 29 s on 16 vCPUs (AMD EPYC).", "HSE06 single point (102 atoms, 2 k-points, cell with vacuum): 2.5 min on 16 vCPUs (AMD EPYC).", "Together these used 36 vCPU-hours.", "These runs were for 7 cuts of its faces together."]}}